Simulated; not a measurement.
{"material": "amorphous Ge₁₄Se₅₆Te₃₀", "family": "selector and phase-change alloys", "design": {"base": "Se", "second": "Ge", "second_percent": 14, "third": "Te", "third_percent": 30, "fourth": null, "fourth_percent": 0}, "nominal_atomic_percent": {"Ge": 14.0, "Se": 56.0, "Te": 30.0}, "method": "A learned potential (a NEP) cooled 6 melts of about 100 atoms (starting temperature 1200 K) at 0.7 K/ps, under 0.3 GPa, and another, PET-MAD, annealed them. r²SCAN+rVV10 then relaxed each glass's atoms and volume at 0 K. The melts were cooled under a load, which was chosen to bring six trial glasses near their measured densities. So fast a quench leaves more disorder than a real glass has, and the composition may really crystallise or unmix. VASP then calculated the cells in r²SCAN+rVV10 at one k-point, without spin. A cell counts as relaxed if no force is over 0.15 eV/Å. A learned potential proposes how the ions follow a strain or a field, and directions in which it slides are pinned. That can leave one cell's modulus a fifth too high. The moduli are Voigt's averages, an upper bound. Neighbours are counted within 0.4 Å of the sum of their covalent radii but not across four-membered rings, and their means are over the atoms. The mean bond length averages each kind of bond's median. The formation energy is from the elements' crystals and molecules, whose runs had their own cutoff and k-meshes, with no correction. The electrons' responses are plain r²SCAN's. The spectrum is of independent electrons on a finer mesh, with the empty bands raised by HSE06's shift. Tauc's line is fitted where α is 100,000 to 400,000 per cm. The index is at 1550 nm, from that spectrum alone. The index leaves out the defects' absorption, below the Tauc gap or under 0.25 eV in r²SCAN. A nearly gapless cell's index can be a fifth from the others'.", "check_against_measurements": {"summary": "Against measurements on chalcogenide films and glasses, this method's mean error, and its root-mean-square error in a change, were: density 3% low and 4% (32 cases, and 1 with no value); Young's modulus 14% low and 20% (32 cases); index 7% high and 11% (18 cases); dielectric constant κ 4% high and 24% (8 cases, and 2 with no value); Tauc gap 22% low and 29% (27 cases). Over amorphous materials of all sorts, they were 1% high and 2% for 50 bond lengths, and 1% high and 13% for 53 coordination numbers. Between like materials the Tauc gap did no better than predicting no change. There were too few cases to judge dielectric constant κ. No formation energy or thermal conductivity was compared.", "properties": {"density": {"bar": "met", "least_change_taken_as_resolved": "10%"}, "Young's modulus": {"bar": "missed, with an error in a change of 20%, against a bar of 13% and 44% for predicting no change", "least_change_taken_as_resolved": "22%"}, "refractive index": {"bar": "missed, with an error in a change of 11%, against a bar of 3.5% and 22% for predicting no change", "least_change_taken_as_resolved": "13%"}, "mean bond length": {"bar": "missed, with an error in a change of 2.7% among films, against a bar of 2% and 22% for predicting no change", "least_change_taken_as_resolved": "4%"}, "mean coordination number": {"bar": "missed, with an error in a change of 13% (15% among films), against a bar of 10% and 69% for predicting no change", "least_change_taken_as_resolved": "17%"}}, "failed": {"Tauc gap, between like materials": "an error in a change of 29%, against a bar of 9% and 24% for predicting no change"}}, "remarks": ["Tauc's line is fitted to the cells' mean r²SCAN spectrum of independent electrons, raised by that much, where α is 100,000 to 400,000 cm⁻¹."], "density_g_per_cm3": {"mean": 4.718, "standard_error": 0.026, "cells": 6}, "youngs_modulus_gpa": {"mean": 15.058, "standard_error": 0.599, "cells": 6}, "refractive_index": {"mean": 3.045, "standard_error": 0.064, "cells": 4}, "static_dielectric_constant": {"mean": 14.95, "standard_error": 1.685, "cells": 4}, "tauc_gap_ev": {"mean": 1.146, "standard_error": 0.036, "cells": 4}, "mean_coordination": {"mean": 2.353, "standard_error": 0.023, "cells": 6}, "mean_bond_length_angstrom": {"mean": 2.495, "standard_error": 0.005, "cells": 6}, "formation_energy_ev_per_atom": {"mean": -0.033, "standard_error": 0.004, "cells": 6}, "reuss_lower_bound_on_youngs_modulus_gpa": 13.425, "neighbours": {"Ge": {"Ge": {"number": 0.024, "median_distance_angstrom": 2.521}, "Se": {"number": 3.786, "median_distance_angstrom": 2.385}, "Te": {"number": 0.19, "median_distance_angstrom": 2.616}}, "Se": {"Ge": {"number": 0.946, "median_distance_angstrom": 2.385}, "Se": {"number": 0.363, "median_distance_angstrom": 2.368}, "Te": {"number": 0.702, "median_distance_angstrom": 2.574}}, "Te": {"Ge": {"number": 0.089, "median_distance_angstrom": 2.616}, "Se": {"number": 1.311, "median_distance_angstrom": 2.574}, "Te": {"number": 0.822, "median_distance_angstrom": 2.792}}}, "spectrum": {"note": "Near and below the gap it includes the defect states that so fast a quench leaves.", "photon_energy_ev": [0.1, 0.6, 1.1, 1.6, 2.1, 2.6, 3.1, 3.6, 4.1], "epsilon_2": [0.0, 0.001, 0.411, 2.331, 6.063, 8.485, 9.799, 9.352, 7.966]}, "notes_on_the_results": {"remarks": ["HSE06's highest filled and lowest empty levels at Γ, which may be a defect's, lie 0.79, 1.05, 1.43, 1.34 eV apart in the cells. It puts the six levels on each side of the gap 0.47 eV further apart, on average, than r²SCAN does.", "The cells' own indices are 3.180, 3.121, 2.956, 2.913, and those cells' mean density is 4.722 g/cm³."]}, "run_times": ["melt and quench on a learned NEP in LAMMPS, and an anneal on PET-MAD-S 1.6, 6 runs (100 atoms): 1,180 to 1,539 s each on 4 vCPUs (AMD EPYC).", "r²SCAN+rVV10 relaxation in VASP, 6 runs (100 atoms): 1,132 to 3,291 s each on 16 vCPUs (AMD EPYC).", "r²SCAN response to a field in VASP, 4 runs (100 atoms): 2,222 to 3,519 s each on 16 vCPUs (AMD EPYC, Intel Xeon).", "r²SCAN+rVV10 force constants in VASP, 4 runs (100 atoms): 820 to 1,052 s each on 16 vCPUs (AMD EPYC, Intel Xeon).", "r²SCAN+rVV10 elastic constants in VASP, 6 runs (100 atoms): 869 to 1,839 s each on 16 vCPUs (AMD EPYC).", "HSE06 levels in VASP, 4 runs (100 atoms): 226 to 314 s each on 16 vCPUs (AMD EPYC).", "r²SCAN optical spectrum in VASP, 4 runs (100 atoms): 583 to 1,166 s each on 16 vCPUs (AMD EPYC)."]}